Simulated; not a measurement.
{"kind": "the pinning of a ferroelectric domain wall by a point defect", "material": "ZnO", "phase": "wurtzite (P6₃mc), whose non-polar parent has flat hexagonal layers. That phase is assumed, and needn't be the stable one, nor switch in practice", "condition": "on its own relaxed lattice", "wall": "180° wall on (21-30), an IDB* with a kink every 2½ cells, whose step moves those kinks", "defect": "F in place of O, with a charge of +1", "site": "at (0.667, 0.333, 0) of the non-polar parent's cell", "method": "Plane-wave PAW DFT at 0 K, with no applied field and no zero-point energy, in our DFT code, whose builds are named with the runs below. The main method is r²SCAN+rVV10, on whose forces the structures were relaxed. The periodic cell has 216 sites and two walls, and is 29 Å long. Its vectors are held at the clean cell's, midway through a step. The defect repeats every 8.5 Å along the wall, one to 89 Å², and every energy is for that area. A uniform background balances its charge, with no correction. Its images make a charged sheet, whose field can attract a wall that is more polarisable than a domain. One wall was put at 8 places, 1.1 Å apart. At each, the defect began on its own site, wherever the switching had carried that, and its diffusion wasn't searched. Deep in a domain the defect lies 8.8 Å or more from either wall. Each time DFT relaxed it, the learned potential PET-MAD then relaxed 11 shaken copies, and DFT tried the lowest other forms that it found, and those from the wall's other places, if any. A wall's stated distance leaves out any slide or lean of under a fifth of a step. At its lowest place, the host's moves and any empty site count from a clean cell whose wall lies only about there, which can shift them by 0.1 Å or more. A climbing elastic band joins each place to the next. It began on the clean wall's path, and on another too where PET-MAD found a lower one from other orders of the moving rows. The values in r²SCAN, PBEsol, LDA and HSE06 are single points on the main method's structures, stretched to each one's own lattice, which tend to agree better than separate relaxations would. Our DFT code's energies are on a shifted 2×2×1 k-mesh, at a cutoff of 540 eV (510 in HSE06). Its search for lower electronic states was on for each of those points, which were closed shells, without spin.", "numerical_checks": "For 55 cases in AlN, GaN and ZnO, a cell of 1.5 or 2 times the area, with longer columns, changed 54 bindings by 0.012 eV on average (7% of their mean size, and 0.15 eV at most, though some under 0.04 eV rose by half or more), and one by 0.22 eV, or 46% (GaN's N vacancy with a charge of +3, which took another form in the wider cell). But the barrier through the defect, less the clean wall's, fell in 46 of the 47 that have one, on average by about 100% of its mean size, and in nine enough to change its sign. For three defects in PbTiO₃, at 2.25 times the area, those two changes were 27% and 87%. For six at HfO₂'s Pbca wall, at twice the area, they were 7% and 104%, and for a charged vacancy the second changed sign. At another of HfO₂'s (010) walls three bindings fell by 8 to 38%, most for a charged vacancy that had held the wall partway through a step. So barriers, and such bindings, hold only for the cell that is named. Other walls of fluorites, and the niobates, hadn't been compared so. In 16 cases VASP's bindings on the same structures differed by 4% on average. Three times as many shaken copies changed none of 15 defects in AlN, HfO₂ and PbTiO₃ by over 1 meV, but shakes can miss a lower form altogether. Only fluorites can have had such starts, and the method says if they did. ", "series": ["The 180° wall on (21-30), an IDB* with a kink every 2½ cells, whose step moves those kinks, in ZnO, on its own relaxed lattice, with a defect at (0.667, 0.333, 0) of the non-polar parent's cell, in a supercell of 216 sites, changing the defect"], "lab_check": "No measured barrier or binding energy was found, nor any directly measured wall energy, so those are unchecked. The main method met five of six marks on walls' structure and gap, which were set beforehand. At GaN's (10-10) wall one domain's Ga layers lie 7.5 pm along c from the other's N layers, against a measured 8 ± 1 (7% less), and the wall expands by 4.7 pm, against 0 ± 4, which is the miss (1.7% of the planes' spacing; Labat et al., doi:10.1021/acsnano.5b03857). That plane is lower than (11-20), as is seen. The gap there is unchanged within 0.4%, where luminescence suggests a fall of 0.55% (arXiv:1607.04036). That met its mark only barely, so small changes of a gap shouldn't be trusted. In GaN with 31% Sc, the steps between facing columns are 2% larger for the metals, and 15% smaller for N, than those imaged in a film that its authors modelled at that share (arXiv:2312.08645).", "frame": "The wall lies in the xy plane, with the domain A above it and B below, and a step moves it upwards, so that B grows. From the non-polar parent, A's cations are shifted against its anions towards +x, and B's towards −x, and at a 90° wall both towards +z as well. A row is a line of atoms along x.", "meanings": "The binding energy is how far the lowest of the wall's places lies below the defect deep in the domain that it prefers. It's about zero or negative for a defect that repels the wall. The highest climb is the largest rise from any place to a later one as the wall passes, where steps beyond those calculated are taken to have the clean barrier.", "binding_energy_eV": {"r²SCAN+rVV10": 0.155, "r²SCAN": 0.149, "PBEsol": 0.148, "LDA": 0.157, "HSE06": 0.144}, "energy_deep_in_B_less_that_deep_in_A_eV": {"r²SCAN+rVV10": -0.001, "r²SCAN": -0.001, "PBEsol": -0.002, "LDA": -0.001, "HSE06": -0.003}, "clean_wall's_barrier_eV": {"r²SCAN+rVV10": 0.491, "r²SCAN": 0.486, "PBEsol": 0.482, "LDA": 0.524, "HSE06": 0.486}, "barrier_of_the_step_through_the_defect_upwards_and_downwards_eV": {"r²SCAN+rVV10": [0.31, 0.311], "r²SCAN": [0.326, 0.328], "PBEsol": [0.319, 0.321], "LDA": [0.337, 0.339], "HSE06": [0.36, 0.362]}, "highest_climb_to_pass_the_defect_upwards_and_downwards_eV": {"r²SCAN+rVV10": [0.648, 0.694], "r²SCAN": [0.638, 0.684], "PBEsol": [0.631, 0.675], "LDA": [0.682, 0.727], "HSE06": [0.632, 0.686]}, "agreement": "The methods agree on the sign of the defect's binding energy to the wall, and span 8% of the largest value. The methods agree on the sign of the barrier of the step through the defect, as the mean of its two directions, less the clean wall's, and span 33% of the largest value. The methods agree on the sign of the highest climb to pass the defect, in the harder direction, less the clean wall's barrier, and span 5% of the largest value.", "as_the_wall_passes": {"states": ["defect deep in A", "wall 3.9 Å below the defect", "top of band 1", "wall 2.8 Å below the defect", "top of band 2", "wall 1.8 Å below the defect", "top of band 3", "wall 0.7 Å below the defect", "top of band 4", "wall 0.4 Å above the defect", "top of band 5", "wall 1.4 Å above the defect", "top of band 6", "wall 2.5 Å above the defect", "top of band 7", "wall 3.5 Å above the defect", "defect deep in B"], "energies_eV": {"r²SCAN+rVV10": [0.0, -0.001, 0.508, 0.066, 0.538, 0.08, 0.418, -0.121, 0.189, -0.122, 0.329, -0.155, 0.391, 0.048, 0.493, -0.022, -0.001], "r²SCAN": [0.0, -0.002, 0.504, 0.066, 0.534, 0.081, 0.424, -0.114, 0.212, -0.116, 0.329, -0.151, 0.395, 0.047, 0.487, -0.024, -0.001], "PBEsol": [0.0, -0.003, 0.497, 0.062, 0.525, 0.075, 0.408, -0.116, 0.203, -0.118, 0.324, -0.15, 0.381, 0.043, 0.481, -0.024, -0.002], "LDA": [0.0, -0.002, 0.538, 0.066, 0.569, 0.079, 0.437, -0.124, 0.214, -0.126, 0.358, -0.158, 0.409, 0.047, 0.524, -0.022, -0.001], "HSE06": [0.0, -0.004, 0.507, 0.068, 0.539, 0.086, 0.451, -0.105, 0.255, -0.107, 0.332, -0.147, 0.416, 0.048, 0.485, -0.029, -0.003]}}, "in_r²SCAN+rVV10": {"clean_wall_energy_mJ_per_m2": 209, "single_domain": {"lattice_Å": {"a": 3.226, "c": 5.195}, "change_of_polarisation_as_the_wall_passes_by_Berry_phases_µC_per_cm2": 170.3}, "deep_in_A": {"F in place of O": {"distances_to_the_nearest_counter_ions_Å": [2.15, 2.15, 2.16, 2.18, 3.25], "Bader_charge": -0.81}, "furthest_move_of_a_host_atom": "Zn, by 0.22 Å"}, "deep_in_B": {"F in place of O": {"distances_to_the_nearest_counter_ions_Å": [2.15, 2.16, 2.16, 2.18, 3.25], "Bader_charge": -0.8}, "furthest_move_of_a_host_atom": "Zn, by 0.22 Å"}, "at_the_lowest_of_the_wall's_places": {"F in place of O": {"distances_to_the_nearest_counter_ions_Å": [2.09, 2.11, 2.14, 2.37, 3.16], "Bader_charge": -0.81}, "furthest_move_of_a_host_atom": "Zn, by 0.29 Å"}}, "from_the_last_filled_level_to_the_first_empty_one_on_the_k-mesh_deep_in_A_deep_in_B_and_at_the_lowest_place_eV": {"about": "The charged sheet bends the bands across this cell, which can narrow these by 1 eV or more, and in a squat cell its images can widen them. So they're neither the crystal's gap nor a lone defect's level.", "r²SCAN+rVV10": [1.83, 1.82, 1.79], "HSE06": [3.0, 2.99, 2.96], "with_the_walls_and_no_defect": {"r²SCAN+rVV10": 2.1, "HSE06": 3.34}}, "structure_in_r²SCAN+rVV10": {"about": "The atoms within 3.9 Å of the defect at the lowest of the wall's places, in Å from it.", "atoms": ["F 0.000 0.000 0.000", "Zn -0.601 -1.974 -0.356", "Zn -0.605 1.324 -1.526", "Zn 0.174 0.655 2.025", "Zn 2.369 0.002 0.041", "O 2.122 0.582 1.842", "O -2.530 1.204 -1.393", "O -2.531 -1.831 -0.336", "Zn -3.161 -0.017 -0.021", "O 0.085 -2.429 -2.093", "O 0.087 0.595 -3.154", "O 0.083 3.050 -1.032", "O 0.074 -3.036 1.080", "O 2.666 1.213 -1.397", "O 2.670 -1.847 -0.328", "O -0.466 2.427 2.212", "O -0.494 -0.630 3.259", "O -3.061 0.589 1.835", "Zn -0.550 -1.230 -3.533", "Zn -0.504 3.683 0.717", "Zn 2.062 3.048 -1.039", "Zn 2.062 -2.448 -2.111", "Zn 2.063 0.593 -3.179", "Zn 0.114 -2.453 2.969", "Zn 2.111 -3.077 1.082"]}, "run_times": ["r²SCAN+rVV10 relaxation of the unit cell in our DFT code, with starts or steps proposed by the learned potential PET-MAD, and its Berry phases (4 atoms): 22 s on 8 vCPUs (AMD EPYC).", "r²SCAN+rVV10 relaxations and elastic bands of a clean wall in our DFT code, with starts or steps proposed by the learned potential PET-MAD (108 atoms): 1,025 s on 8 vCPUs (AMD EPYC).", "r²SCAN+rVV10 single points in our DFT code, with a search for lower electronic states (108 atoms): 145 s on 8 vCPUs (AMD EPYC).", "r²SCAN+rVV10 relaxations and elastic bands of the clean wall in the defect's cell, in our DFT code, with starts or steps proposed by the learned potential PET-MAD (216 atoms): 2,469 s on 32 vCPUs (AMD EPYC).", "r²SCAN+rVV10 relaxations of the defect with the wall at one place, in our DFT code, with starts or steps proposed by the learned potential PET-MAD, 10 runs (216 atoms): 179 to 350 s each on 16 vCPUs (AMD EPYC, Intel Xeon).", "r²SCAN+rVV10 relaxations in our DFT code, where the defect's forms at the wall's places differed, from each other's: 17 s on 16 vCPUs (Intel Xeon).", "r²SCAN+rVV10 elastic bands of one step of the wall, in our DFT code, with starts or steps proposed by the learned potential PET-MAD, 7 runs (216 atoms): 1,324 to 3,511 s each on 16 vCPUs (AMD EPYC, Intel Xeon).", "r²SCAN+rVV10 single points in our DFT code, with a search for lower electronic states, 2 runs (216 atoms): 410 to 3,046 s each on 16 vCPUs (AMD EPYC, Intel Xeon).", "r²SCAN relaxation of the unit cell in our DFT code, with starts or steps proposed by the learned potential PET-MAD, and its Berry phases (4 atoms): 23 s on 8 vCPUs (AMD EPYC).", "r²SCAN single points in our DFT code, with a search for lower electronic states, 2 runs (216 atoms): 437 to 900 s each on 16 vCPUs (AMD EPYC).", "PBEsol relaxation of the unit cell in our DFT code, with starts or steps proposed by the learned potential PET-MAD, and its Berry phases (4 atoms): 19 s on 8 vCPUs (AMD EPYC).", "PBEsol single points in our DFT code, with a search for lower electronic states, 2 runs (216 atoms): 432 to 1,260 s each on 16 vCPUs (Intel Xeon).", "LDA relaxation of the unit cell in our DFT code, with starts or steps proposed by the learned potential PET-MAD, and its Berry phases (4 atoms): 22 s on 8 vCPUs (AMD EPYC).", "LDA single points in our DFT code, with a search for lower electronic states, 2 runs (216 atoms): 385 to 1,084 s each on 16 vCPUs (AMD EPYC, Intel Xeon).", "HSE06 relaxation of the unit cell in our DFT code, with starts or steps proposed by the learned potential PET-MAD (4 atoms): 25 s on 8 vCPUs (AMD EPYC).", "HSE06 single points in our DFT code, with a search for lower electronic states (216 atoms): 5,694 s on 32 vCPUs (AMD EPYC).", "HSE06 single points in our DFT code, with a search for lower electronic states (216 atoms): 385 s on one H100."]}